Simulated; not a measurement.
{"formula": "Ba2VO4", "space_group": "P2_1/c", "property": "infrared spectrum", "method": {"name": "r²SCAN+U (U = 1 eV on V), from the harmonic vibrations at Γ and the Born charges, with those charges from Berry phases, and with the electronic permittivity in HSE06", "program": "dft", "known_error": "In our tests of r²SCAN on 200 measured infrared and Raman lines of 41 crystals, half of the frequencies were within 1.6% and nine in ten within 7%, soft ones worst, but no intensity was compared with a measurement; none of those tests was on a magnet."}, "notes": ["In our tests HSE06's electronic permittivity was 5% below the measured one in MnO, and 7 to 25% below PBEsol+U's in four oxides.", "By symmetry, the optical modes are 21Ag + 21Bg, seen in Raman spectra alone; and 20Au + 19Bu, seen in infrared spectra alone.", "The lines are at their harmonic, transverse frequencies. Stability away from Γ wasn't calculated. Intensities are areas, averaged over directions and for a mole of the formula as it's written. A relative one has the largest as 100, and is null where symmetry forbids the line. Brackets give the direction of the field that is absorbed. Only the main shares of the kinetic energy are given. A line with no motion named may still stretch bonds.", "The remaining notes are on the crystal's structure and ground state.", "r²SCAN+U can choose the wrong magnetic order, or give one to a crystal that really has none.", "A U can give moments to a compound with one d electron that really has none, as it does the metal SrVO₃, and VO₂, whose ions really pair."], "caution": "The crystal's structure or ground state is in some doubt; see the notes after the results.", "structure": {"cell": {"a": 6.128, "b": 7.69, "c": 11.645, "beta": 117.86}, "sites": [["Ba", "4e", 0.0266, 0.0043, 0.3029], ["Ba", "4e", 0.3154, 0.6564, 0.575], ["V", "4e", 0.3401, 0.2193, 0.5816], ["O", "4e", 0.142, 0.178, 0.1352], ["O", "4e", 0.2468, 0.174, 0.9268], ["O", "4e", 0.2904, 0.5078, 0.0824], ["O", "4e", 0.3357, 0.7405, 0.3313]], "relaxed_in": "r²SCAN+U (U = 1 eV on V)", "starting_structure": "a calculated one from the Materials Project"}, "values": {"infrared_active_lines": 39, "strongest_line_cm-1": 653, "its_intensity_km_per_mol": 1359, "total_intensity_km_per_mol": 5727, "highest_polar_longitudinal_frequency_cm-1": 801, "lines": [{"frequency_cm-1": 55, "symmetry": "Au (∥ b)", "relative_intensity": 0, "raman_active": false, "kinetic_energy": "Ba 80%"}, {"frequency_cm-1": 57, "symmetry": "Bu (⊥ b)", "relative_intensity": 1, "raman_active": false, "kinetic_energy": "Ba 69%, O 17%"}, {"frequency_cm-1": 60, "symmetry": "Ag", "relative_intensity": null, "raman_active": true, "kinetic_energy": "Ba 72%, O 22%"}, {"frequency_cm-1": 61, "symmetry": "Bg", "relative_intensity": null, "raman_active": true, "kinetic_energy": "Ba 85%"}, {"frequency_cm-1": 72, "symmetry": "Ag", "relative_intensity": null, "raman_active": true, "kinetic_energy": "Ba 82%, O 15%"}, {"frequency_cm-1": 74, "symmetry": "Au (∥ b)", "relative_intensity": 0, "raman_active": false, "kinetic_energy": "Ba 91%"}, {"frequency_cm-1": 75, "symmetry": "Bg", "relative_intensity": null, "raman_active": true, "kinetic_energy": "Ba 93%"}, {"frequency_cm-1": 81, "symmetry": "Ag", "relative_intensity": null, "raman_active": true, "kinetic_energy": "Ba 87%"}, {"frequency_cm-1": 82, "symmetry": "Bg", "relative_intensity": null, "raman_active": true, "kinetic_energy": "Ba 80%"}, {"frequency_cm-1": 84, "symmetry": "Bu (⊥ b)", "relative_intensity": 9, "raman_active": false, "kinetic_energy": "Ba 57%, O 36%"}, {"frequency_cm-1": 85, "symmetry": "Bg", "relative_intensity": null, "raman_active": true, "kinetic_energy": "Ba 86%"}, {"frequency_cm-1": 85, "symmetry": "Ag", "relative_intensity": null, "raman_active": true, "kinetic_energy": "Ba 93%"}, {"frequency_cm-1": 88, "symmetry": "Au (∥ b)", "relative_intensity": 0, "raman_active": false, "kinetic_energy": "Ba 97%"}, {"frequency_cm-1": 91, "symmetry": "Ag", "relative_intensity": null, "raman_active": true, "kinetic_energy": "Ba 86%"}, {"frequency_cm-1": 99, "symmetry": "Au (∥ b)", "relative_intensity": 0, "raman_active": false, "kinetic_energy": "Ba 85%"}, {"frequency_cm-1": 101, "symmetry": "Bu (⊥ b)", "relative_intensity": 0, "raman_active": false, "kinetic_energy": "Ba 94%"}, {"frequency_cm-1": 101, "symmetry": "Ag", "relative_intensity": null, "raman_active": true, "kinetic_energy": "Ba 88%"}, {"frequency_cm-1": 105, "symmetry": "Au (∥ b)", "relative_intensity": 0, "raman_active": false, "kinetic_energy": "Ba 94%"}, {"frequency_cm-1": 106, "symmetry": "Ag", "relative_intensity": null, "raman_active": true, "kinetic_energy": "O 59%, Ba 35%"}, {"frequency_cm-1": 108, "symmetry": "Bg", "relative_intensity": null, "raman_active": true, "kinetic_energy": "Ba 89%"}, {"frequency_cm-1": 113, "symmetry": "Bu (⊥ b)", "relative_intensity": 8, "raman_active": false, "kinetic_energy": "O 68%, Ba 29%"}, {"frequency_cm-1": 128, "symmetry": "Bg", "relative_intensity": null, "raman_active": true, "kinetic_energy": "Ba 57%, O 36%"}, {"frequency_cm-1": 128, "symmetry": "Au (∥ b)", "relative_intensity": 2, "raman_active": false, "kinetic_energy": "O 59%, Ba 28%"}, {"frequency_cm-1": 130, "symmetry": "Bu (⊥ b)", "relative_intensity": 7, "raman_active": false, "kinetic_energy": "Ba 67%, O 28%"}, {"frequency_cm-1": 136, "symmetry": "Bu (⊥ b)", "relative_intensity": 13, "raman_active": false, "kinetic_energy": "Ba 51%, O 43%"}, {"frequency_cm-1": 139, "symmetry": "Bg", "relative_intensity": null, "raman_active": true, "kinetic_energy": "O 84%", "motion": "turns VO₄ groups"}, {"frequency_cm-1": 143, "symmetry": "Au (∥ b)", "relative_intensity": 11, "raman_active": false, "kinetic_energy": "O 79%", "motion": "turns VO₄ groups"}, {"frequency_cm-1": 145, "symmetry": "Ag", "relative_intensity": null, "raman_active": true, "kinetic_energy": "O 85%", "motion": "turns VO₄ groups"}, {"frequency_cm-1": 146, "symmetry": "Bu (⊥ b)", "relative_intensity": 13, "raman_active": false, "kinetic_energy": "O 66%, Ba 25%"}, {"frequency_cm-1": 153, "symmetry": "Ag", "relative_intensity": null, "raman_active": true, "kinetic_energy": "O 57%, V 26%, Ba 16%", "motion": "shifts VO₄ groups"}, {"frequency_cm-1": 155, "symmetry": "Bg", "relative_intensity": null, "raman_active": true, "kinetic_energy": "O 62%, Ba 31%"}, {"frequency_cm-1": 160, "symmetry": "Ag", "relative_intensity": null, "raman_active": true, "kinetic_energy": "O 65%, V 31%", "motion": "shifts VO₄ groups"}, {"frequency_cm-1": 160, "symmetry": "Bg", "relative_intensity": null, "raman_active": true, "kinetic_energy": "O 49%, Ba 33%, V 18%"}, {"frequency_cm-1": 161, "symmetry": "Bu (⊥ b)", "relative_intensity": 16, "raman_active": false, "kinetic_energy": "O 59%, Ba 28%"}, {"frequency_cm-1": 162, "symmetry": "Au (∥ b)", "relative_intensity": 24, "raman_active": false, "kinetic_energy": "O 57%, V 22%, Ba 21%"}, {"frequency_cm-1": 163, "symmetry": "Bu (⊥ b)", "relative_intensity": 5, "raman_active": false, "kinetic_energy": "O 60%, Ba 27%"}, {"frequency_cm-1": 168, "symmetry": "Au (∥ b)", "relative_intensity": 0, "raman_active": false, "kinetic_energy": "O 78%, V 16%", "motion": "turns VO₄ groups"}, {"frequency_cm-1": 170, "symmetry": "Bg", "relative_intensity": null, "raman_active": true, "kinetic_energy": "O 56%, V 28%, Ba 16%", "motion": "shifts VO₄ groups"}, {"frequency_cm-1": 172, "symmetry": "Ag", "relative_intensity": null, "raman_active": true, "kinetic_energy": "O 53%, V 34%", "motion": "shifts VO₄ groups"}, {"frequency_cm-1": 175, "symmetry": "Au (∥ b)", "relative_intensity": 0, "raman_active": false, "kinetic_energy": "O 76%, V 18%", "motion": "turns VO₄ groups"}, {"frequency_cm-1": 183, "symmetry": "Ag", "relative_intensity": null, "raman_active": true, "kinetic_energy": "O 85%", "motion": "turns VO₄ groups"}, {"frequency_cm-1": 187, "symmetry": "Bg", "relative_intensity": null, "raman_active": true, "kinetic_energy": "O 66%, V 28%"}, {"frequency_cm-1": 188, "symmetry": "Bu (⊥ b)", "relative_intensity": 2, "raman_active": false, "kinetic_energy": "O 84%", "motion": "turns VO₄ groups"}, {"frequency_cm-1": 196, "symmetry": "Au (∥ b)", "relative_intensity": 0, "raman_active": false, "kinetic_energy": "O 64%, V 34%"}, {"frequency_cm-1": 204, "symmetry": "Bg", "relative_intensity": null, "raman_active": true, "kinetic_energy": "O 73%, V 24%", "motion": "turns VO₄ groups"}, {"frequency_cm-1": 241, "symmetry": "Ag", "relative_intensity": null, "raman_active": true, "kinetic_energy": "O 94%", "motion": "bends VO₄ groups"}, {"frequency_cm-1": 250, "symmetry": "Au (∥ b)", "relative_intensity": 0, "raman_active": false, "kinetic_energy": "O 94%", "motion": "bends VO₄ groups"}, {"frequency_cm-1": 257, "symmetry": "Bg", "relative_intensity": null, "raman_active": true, "kinetic_energy": "O 90%", "motion": "bends VO₄ groups"}, {"frequency_cm-1": 263, "symmetry": "Bu (⊥ b)", "relative_intensity": 1, "raman_active": false, "kinetic_energy": "O 86%", "motion": "bends VO₄ groups"}, {"frequency_cm-1": 281, "symmetry": "Au (∥ b)", "relative_intensity": 1, "raman_active": false, "kinetic_energy": "O 90%", "motion": "bends VO₄ groups"}, {"frequency_cm-1": 284, "symmetry": "Bu (⊥ b)", "relative_intensity": 10, "raman_active": false, "kinetic_energy": "O 60%, V 39%", "motion": "bends VO₄ groups"}, {"frequency_cm-1": 300, "symmetry": "Bg", "relative_intensity": null, "raman_active": true, "kinetic_energy": "O 90%", "motion": "bends VO₄ groups"}, {"frequency_cm-1": 301, "symmetry": "Ag", "relative_intensity": null, "raman_active": true, "kinetic_energy": "O 80%, V 18%", "motion": "bends VO₄ groups"}, {"frequency_cm-1": 302, "symmetry": "Bu (⊥ b)", "relative_intensity": 3, "raman_active": false, "kinetic_energy": "O 78%, V 21%", "motion": "bends VO₄ groups"}, {"frequency_cm-1": 311, "symmetry": "Ag", "relative_intensity": null, "raman_active": true, "kinetic_energy": "O 90%", "motion": "bends VO₄ groups"}, {"frequency_cm-1": 319, "symmetry": "Au (∥ b)", "relative_intensity": 0, "raman_active": false, "kinetic_energy": "O 73%, V 27%", "motion": "bends VO₄ groups"}, {"frequency_cm-1": 319, "symmetry": "Bg", "relative_intensity": null, "raman_active": true, "kinetic_energy": "O 92%", "motion": "bends VO₄ groups"}, {"frequency_cm-1": 322, "symmetry": "Au (∥ b)", "relative_intensity": 0, "raman_active": false, "kinetic_energy": "O 85%", "motion": "bends VO₄ groups"}, {"frequency_cm-1": 329, "symmetry": "Bu (⊥ b)", "relative_intensity": 6, "raman_active": false, "kinetic_energy": "O 83%, V 16%", "motion": "bends VO₄ groups"}, {"frequency_cm-1": 334, "symmetry": "Au (∥ b)", "relative_intensity": 12, "raman_active": false, "kinetic_energy": "O 71%, V 28%", "motion": "bends VO₄ groups"}, {"frequency_cm-1": 338, "symmetry": "Bg", "relative_intensity": null, "raman_active": true, "kinetic_energy": "O 77%, V 21%", "motion": "bends VO₄ groups"}, {"frequency_cm-1": 344, "symmetry": "Ag", "relative_intensity": null, "raman_active": true, "kinetic_energy": "O 80%, V 19%", "motion": "bends VO₄ groups"}, {"frequency_cm-1": 360, "symmetry": "Ag", "relative_intensity": null, "raman_active": true, "kinetic_energy": "O 76%, V 21%", "motion": "bends VO₄ groups"}, {"frequency_cm-1": 360, "symmetry": "Bu (⊥ b)", "relative_intensity": 1, "raman_active": false, "kinetic_energy": "O 79%, V 20%", "motion": "bends VO₄ groups"}, {"frequency_cm-1": 370, "symmetry": "Bg", "relative_intensity": null, "raman_active": true, "kinetic_energy": "O 82%, V 16%", "motion": "bends VO₄ groups"}, {"frequency_cm-1": 595, "symmetry": "Ag", "relative_intensity": null, "raman_active": true, "kinetic_energy": "O 74%, V 26%", "motion": "stretches V–O antisymmetrically"}, {"frequency_cm-1": 620, "symmetry": "Bu (⊥ b)", "relative_intensity": 66, "raman_active": false, "kinetic_energy": "O 77%, V 23%", "motion": "stretches V–O antisymmetrically"}, {"frequency_cm-1": 626, "symmetry": "Bg", "relative_intensity": null, "raman_active": true, "kinetic_energy": "O 74%, V 26%", "motion": "stretches V–O antisymmetrically"}, {"frequency_cm-1": 648, "symmetry": "Au (∥ b)", "relative_intensity": 7, "raman_active": false, "kinetic_energy": "O 70%, V 30%", "motion": "stretches V–O antisymmetrically"}, {"frequency_cm-1": 653, "symmetry": "Bu (⊥ b)", "relative_intensity": 100, "raman_active": false, "kinetic_energy": "O 68%, V 32%", "motion": "stretches V–O antisymmetrically"}, {"frequency_cm-1": 658, "symmetry": "Bg", "relative_intensity": null, "raman_active": true, "kinetic_energy": "O 68%, V 32%", "motion": "stretches V–O antisymmetrically"}, {"frequency_cm-1": 660, "symmetry": "Ag", "relative_intensity": null, "raman_active": true, "kinetic_energy": "O 69%, V 31%", "motion": "stretches V–O antisymmetrically"}, {"frequency_cm-1": 667, "symmetry": "Au (∥ b)", "relative_intensity": 73, "raman_active": false, "kinetic_energy": "O 75%, V 25%", "motion": "stretches V–O antisymmetrically"}, {"frequency_cm-1": 689, "symmetry": "Ag", "relative_intensity": null, "raman_active": true, "kinetic_energy": "O 67%, V 32%", "motion": "stretches V–O antisymmetrically"}, {"frequency_cm-1": 696, "symmetry": "Bu (⊥ b)", "relative_intensity": 5, "raman_active": false, "kinetic_energy": "O 72%, V 28%", "motion": "stretches V–O antisymmetrically"}, {"frequency_cm-1": 703, "symmetry": "Au (∥ b)", "relative_intensity": 15, "raman_active": false, "kinetic_energy": "O 77%, V 22%", "motion": "stretches V–O antisymmetrically"}, {"frequency_cm-1": 708, "symmetry": "Bg", "relative_intensity": null, "raman_active": true, "kinetic_energy": "O 69%, V 31%", "motion": "stretches V–O antisymmetrically"}, {"frequency_cm-1": 756, "symmetry": "Bg", "relative_intensity": null, "raman_active": true, "kinetic_energy": "O 99%", "motion": "stretches V–O symmetrically"}, {"frequency_cm-1": 757, "symmetry": "Ag", "relative_intensity": null, "raman_active": true, "kinetic_energy": "O 100%", "motion": "stretches V–O symmetrically"}, {"frequency_cm-1": 759, "symmetry": "Bu (⊥ b)", "relative_intensity": 2, "raman_active": false, "kinetic_energy": "O 98%", "motion": "stretches V–O symmetrically"}, {"frequency_cm-1": 762, "symmetry": "Au (∥ b)", "relative_intensity": 4, "raman_active": false, "kinetic_energy": "O 95%", "motion": "stretches V–O"}]}, "ground_state": {"method": "r²SCAN+U", "program": "dft", "energy_above_hull_meV_per_atom": 0, "magnetic_order": "ferromagnetic", "kind_of_order_is_decided_in_this_method": false}, "notes_on_the_results": {"notes": ["The Born charges, as means over directions and each element's atoms, are 2.83 for Ba, 3.62 for V and −2.32 for O.", "The remaining notes are on the crystal's structure and ground state.", "The lowest calculated mixture of competing phases rests on the fitted energy of V, with which that metal's compounds are usually off by 0.1 eV for each of its atoms, and seldom by over 0.3. Alloys and other metal-rich compounds of V are left out in r²SCAN+U, and one of them might lower the mixture.", "The magnetic order is undecided, since the lowest states are too close to rank with confidence.", "The gap depends on the order: in r²SCAN+U and on the same k-points, another state, with opposed spins and no net moment, has a gap that is 0.11 eV wider."]}, "run_times": {"this_property": ["r²SCAN+U finite-difference Γ-point phonons with their ground state (28 atoms, 48 k-points, spin-polarised): 55 min on 16 vCPUs (AMD EPYC).", "r²SCAN+U single point with Berry-phase polarisation, 43 runs (28 atoms, 120 k-points, spin-polarised): 3.4 to 16 min each on 16 vCPUs, summing to 4.5 h.", "HSE06 single point (28 atoms, 24 k-points, spin-polarised): 8.2 min on 16 vCPUs (AMD EPYC).", "HSE06 DFPT permittivity and Born charges with their ground state (28 atoms, 24 k-points, spin-polarised): 2.7 h on 32 vCPUs (Intel Xeon).", "Together these used 173 vCPU-hours."]}}